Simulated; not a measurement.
{"material": "LaPt4Ge12", "space_group": "Im-3 (204)", "method": "Plane-wave PAW DFT in our DFT code, on a perfect, fully ordered crystal, which may really be disordered, or stable only at another pressure or temperature. The main method, r²SCAN, relaxed it at 0 K within its space group, and searched its primitive cell for a lower electronic or magnetic state. Its Fermi surface is in r²SCAN, PBEsol, LAK (the meta-GGA of Lebeda, Aschebrock and Kümmel), HSE06 and r²SCAN with spin–orbit coupling, all from that structure and any moments, with no further search. Spin–orbit coupling is left out unless it's named. The interpolated bands were cut into sheets at a row of energies, for a thermal mean at 295 K, and Chambers's formula was summed over the electrons' semiclassical orbits on them, without magnetic breakdown. Except in any section on phonons, the scattering isn't calculated. Every state is assumed to have either the same mean free path λ or the same relaxation time, whose size then cancels from the weak-field Hall coefficient. In r²SCAN, PBEsol, LAK, HSE06 and r²SCAN with spin–orbit coupling the sheets are the program's coarser ones, since the run with the usual ones failed. The Hall tensors for assumed scattering in r²SCAN, PBEsol, LAK, HSE06 and r²SCAN with spin–orbit coupling, at 295 K, and any bands' parts of them, come instead from further runs, in which our own code summed the weak-field limit of Chambers's formula over the sheets' triangles, with no orbits. Those sheets were cut at the usual accuracy, though in PBEsol without the program's optional refinement.", "definitions": "The Hall tensor R is that of E = (R B) × J, and is negative for electrons. Its mean is a third of its trace. The Hall density is 1/|eR|, from that mean, and counts the carriers only for a single round pocket. ρλ is the resistivity times an equal path, and its mean is that of the mean conductivity. The Hall mobility is the size of the mean R over the mean resistivity, so in an anisotropic metal it mixes directions. It's left out where the anisotropy is extreme, or puts it above the mobility for every choice of axes. The ballistic conductance is per area of the named plane. x lies along a, y in the plane of a and b, and z at right angles to both.", "tests": "Our tests, as shares of a Hall tensor's largest component (or of 0.5e-10 m³/C, if that is more), for assumed scattering: in the main method, finer meshes and sheets moved about 4,000 metals' tensors at 0 K by a median 0.3%, about one in 100 by over 10%, and the worst by 56%. Our own sum over the triangles stands in for the orbits where the usual sheets failed, where ρλ differs over tenfold between directions, or where the tensors at 0 and 295 K lie very far apart. In PBEsol, VASP with BoltzTraP2 repeated 131 cells of up to 8 atoms within a median 2.5% for equal paths and 5% for equal times, though a tenth were over about 20% off, and the worst 73%. The finer settings moved the mean transverse magnetoresistance at 100 T nm by a median 0.3% of itself and up to 20%, where it's over 0.001%. HSE06's k-mesh is twice as coarse as the others', and neither it nor the phonons' meshes were tested.", "lab_check": "Our Hall coefficients missed their lab check, which was fixed beforehand for equal paths. In 15 nonmagnetic compounds at room temperature, two of them silicides and none an aluminide, the main method's differed from the measured ones by a median 59%, with one sign wrong, and 5 of 14 elements' signs were wrong too. For equal times the compounds' differed by 57%, with no sign wrong. With the phonons' own scattering they differed by 39%, with no sign wrong, in the 14 that gave a value. Most of the measurements are of films or were read off figures, and three doubtful ones were left out. Other studies of three of our worst misses, which we looked for only afterwards, differ from those used by up to tenfold and lie nearer to ours, so these figures may overstate our errors up to twofold.", "doubts": ["Some of these results are doubtful; see the notes after them."], "with_the_phonons'_scattering": "Its phonons weren't calculated, so its stability is unchecked too.", "Hall_coefficient_at_295_K_for_assumed_scattering_1e-10_m3_C": {"r²SCAN": {"equal_mean_free_paths": 2.6, "equal_relaxation_times": 1.51}, "PBEsol": {"equal_mean_free_paths": 2.25, "equal_relaxation_times": 1.31}, "LAK": {"equal_mean_free_paths": 2.98, "equal_relaxation_times": 1.49}, "HSE06": {"equal_mean_free_paths": 2.29, "equal_relaxation_times": 0.704}, "r²SCAN with spin–orbit coupling": {"equal_mean_free_paths": 2.38, "equal_relaxation_times": -1.07}}, "its_mean_for_equal_paths": {"sign": "All 5 methods with a value have it positive, though they share that assumption.", "range_across_methods_1e-10_m3_C": 0.73, "as_percent_of_their_mean_size": 29.0, "equal_times_give_the_opposite_sign_in": ["r²SCAN with spin–orbit coupling"]}, "from_that_mean": {"r²SCAN": {"sign": "as of holes", "Hall_density_1e22_per_cm3": 2.4, "Hall_density_per_atom": 0.459, "Hall_mobility_for_each_nm_of_path_cm2_V_s": 1.53}, "PBEsol": {"sign": "as of holes", "Hall_density_1e22_per_cm3": 2.78, "Hall_density_per_atom": 0.531, "Hall_mobility_for_each_nm_of_path_cm2_V_s": 1.33}, "LAK": {"sign": "as of holes", "Hall_density_1e22_per_cm3": 2.1, "Hall_density_per_atom": 0.4, "Hall_mobility_for_each_nm_of_path_cm2_V_s": 1.73}, "HSE06": {"sign": "as of holes", "Hall_density_1e22_per_cm3": 2.72, "Hall_density_per_atom": 0.52, "Hall_mobility_for_each_nm_of_path_cm2_V_s": 1.35}}, "by_band_in_r²SCAN_for_equal_paths": {"about": "The bands near the Fermi level, upwards in energy, but for those with next to no part. Two that a screw axis sticks together on a face of the zone count as one.", "bands": [{"percent_of_the_conductivity": 0.8, "part_of_the_mean_Hall_coefficient_1e-10_m3_C": 0.272}, {"percent_of_the_conductivity": 1.4, "part_of_the_mean_Hall_coefficient_1e-10_m3_C": 0.388}, {"percent_of_the_conductivity": 20.3, "part_of_the_mean_Hall_coefficient_1e-10_m3_C": 5.83}, {"percent_of_the_conductivity": 55.6, "part_of_the_mean_Hall_coefficient_1e-10_m3_C": -0.551}, {"percent_of_the_conductivity": 16.5, "part_of_the_mean_Hall_coefficient_1e-10_m3_C": -2.62}, {"percent_of_the_conductivity": 5.3, "part_of_the_mean_Hall_coefficient_1e-10_m3_C": -0.722}]}, "magnetoresistance": {"about": "The rise of the resistivity in a field, in % and to no finer than 0.001, for equal paths. It depends only on the field times the path. A mean is over fields and currents along x, y and z. These values have no lab check.", "transverse_mean": {"r²SCAN": {"100 T nm": 6.0, "1000 T nm": 120.0}, "PBEsol": {"100 T nm": 6.2, "1000 T nm": 120.0}, "LAK": {"100 T nm": 5.9, "1000 T nm": 120.0}, "HSE06": {"100 T nm": 6.0, "1000 T nm": 120.0}, "r²SCAN with spin–orbit coupling": {"100 T nm": 4.5, "1000 T nm": 110.0}}, "longitudinal_mean": {"r²SCAN": {"100 T nm": 3.2, "1000 T nm": 41.0}, "PBEsol": {"100 T nm": 3.4, "1000 T nm": 44.0}, "LAK": {"100 T nm": 3.2, "1000 T nm": 41.0}, "HSE06": {"100 T nm": 3.3, "1000 T nm": 44.0}, "r²SCAN with spin–orbit coupling": {"100 T nm": 2.2, "1000 T nm": 34.0}}}, "Fermi_surface": {"r²SCAN": {"rho_lambda_1e-16_ohm_m2": 17.0, "mean_speed_1e5_m_s": 4.5, "ballistic_conductance_1e15_S_m2": {"(001)": 0.425, "(110)": 0.444, "(111)": 0.447}}, "PBEsol": {"rho_lambda_1e-16_ohm_m2": 16.9, "mean_speed_1e5_m_s": 4.47, "ballistic_conductance_1e15_S_m2": {"(001)": 0.428, "(110)": 0.445, "(111)": 0.449}}, "LAK": {"rho_lambda_1e-16_ohm_m2": 17.2, "mean_speed_1e5_m_s": 4.51, "ballistic_conductance_1e15_S_m2": {"(001)": 0.42, "(110)": 0.439, "(111)": 0.441}}, "HSE06": {"rho_lambda_1e-16_ohm_m2": 17.0, "mean_speed_1e5_m_s": 5.04, "ballistic_conductance_1e15_S_m2": {"(001)": 0.429, "(110)": 0.444, "(111)": 0.448}}, "r²SCAN with spin–orbit coupling": {"rho_lambda_1e-16_ohm_m2": 20.4, "mean_speed_1e5_m_s": 4.13, "ballistic_conductance_1e15_S_m2": {"(001)": 0.357, "(110)": 0.369, "(111)": 0.37}}}, "at_0_K": {"Hall_coefficient_1e-10_m3_C": {"r²SCAN": {"equal_mean_free_paths": 3.72, "equal_relaxation_times": 1.29}}, "largest_change_of_a_component_with_finer_meshes_and_sheets_in_r²SCAN": {"equal_mean_free_paths": {"1e-10_m3_C": 0.004, "percent_of_the_largest_component": 0.1}, "equal_relaxation_times": {"1e-10_m3_C": 0.005, "percent_of_the_largest_component": 0.4}}}, "copper_calculated_likewise": {"Hall_coefficient_at_295_K_1e-10_m3_C": {"with_the_phonons'_scattering": {"r²SCAN": -0.399, "PBEsol": -0.389, "RPBE": -0.477}, "equal_mean_free_paths": {"r²SCAN": -0.357, "PBEsol": -0.358, "LAK": -0.35, "HSE06": -0.375}, "equal_relaxation_times": {"r²SCAN": -0.452, "PBEsol": -0.453, "LAK": -0.444, "HSE06": -0.472}}, "transverse_magnetoresistance_at_100_T_nm_percent": {"r²SCAN": 0.027, "PBEsol": 0.027, "LAK": 0.027, "HSE06": 0.028}}, "structure_in_r²SCAN": {"conventional_cell": {"lengths_A": [8.6588, 8.6588, 8.6588], "angles_deg": [90.0, 90.0, 90.0]}, "primitive_vectors_A": [[-4.3294, 4.3294, 4.3294], [4.3294, -4.3294, 4.3294], [4.3294, 4.3294, -4.3294]], "fractional_sites": [["La", 0.0, 0.0, 0.0], ["Pt", 0.5, 0.5, 0.5], ["Pt", 0.0, 0.0, 0.5], ["Pt", 0.0, 0.5, 0.0], ["Pt", 0.5, 0.0, 0.0], ["Ge", 0.5057, 0.3554, 0.1504], ["Ge", 0.205, 0.3554, 0.8496], ["Ge", 0.795, 0.6446, 0.1504], ["Ge", 0.4943, 0.6446, 0.8496], ["Ge", 0.1504, 0.5057, 0.3554], ["Ge", 0.8496, 0.205, 0.3554], ["Ge", 0.1504, 0.795, 0.6446], ["Ge", 0.8496, 0.4943, 0.6446], ["Ge", 0.3554, 0.1504, 0.5057], ["Ge", 0.3554, 0.8496, 0.205], ["Ge", 0.6446, 0.1504, 0.795], ["Ge", 0.6446, 0.8496, 0.4943]]}, "notes_on_the_results": {"doubts": ["In HSE06 the program warned of a possible lower state, with a gap or unpaired spins, though true metals can get that warning too. None was searched for."]}, "run_times": ["r²SCAN relaxation of the crystal, with a search for lower electronic states, in our DFT code (17 atoms): 124 s on 32 vCPUs (AMD EPYC).", "r²SCAN Fermi sheets at 295 K, with their orbits in a magnetic field, in our DFT code, in which at least one calculation stopped for want of memory: 138 s on 16 vCPUs (Intel Xeon).", "r²SCAN Fermi sheets at 295 K, with their orbits in a magnetic field, in our DFT code (17 atoms): 116 s on 16 vCPUs (AMD EPYC).", "r²SCAN Fermi sheets at 0 K, with their orbits in a magnetic field, in our DFT code, 2 runs (17 atoms): 99 to 167 s each on 16 vCPUs (AMD EPYC, Intel Xeon).", "PBEsol Fermi sheets at 295 K, with their orbits in a magnetic field, in our DFT code, in which at least one calculation stopped for want of memory: 168 s on 16 vCPUs (Intel Xeon).", "PBEsol Fermi sheets at 295 K, with their orbits in a magnetic field, in our DFT code (17 atoms): 178 s on 16 vCPUs (Intel Xeon).", "LAK Fermi sheets at 295 K, with their orbits in a magnetic field, in our DFT code, in which at least one calculation stopped for want of memory: 204 s on 16 vCPUs (Intel Xeon).", "LAK Fermi sheets at 295 K, with their orbits in a magnetic field, in our DFT code (17 atoms): 180 s on 16 vCPUs (Intel Xeon).", "HSE06 Fermi sheets at 295 K, with their orbits in a magnetic field, in our DFT code, in which at least one calculation stopped for want of memory: 363 s on 16 vCPUs (Intel Xeon).", "HSE06 Fermi sheets at 295 K, with their orbits in a magnetic field, in our DFT code (17 atoms): 145 s on 16 vCPUs (Intel Xeon).", "r²SCAN with spin–orbit coupling Fermi sheets at 295 K, with their orbits in a magnetic field, in our DFT code, in which at least one calculation stopped for want of memory: 279 s on 16 vCPUs (AMD EPYC).", "r²SCAN with spin–orbit coupling Fermi sheets at 295 K, with their orbits in a magnetic field, in our DFT code (17 atoms): 221 s on 16 vCPUs (Intel Xeon).", "r²SCAN Fermi sheets at 295 K, for the sum over their triangles, in our DFT code (17 atoms): 633 s on 16 vCPUs (AMD EPYC).", "PBEsol Fermi sheets at 295 K, for the sum over their triangles, in our DFT code (17 atoms): 219 s on 16 vCPUs (AMD EPYC).", "LAK Fermi sheets at 295 K, for the sum over their triangles, in our DFT code, 2 runs (17 atoms): 108 to 638 s each on 16 vCPUs (AMD EPYC, Intel Xeon).", "HSE06 Fermi sheets at 295 K, for the sum over their triangles, in our DFT code, 2 runs (17 atoms): 165 to 876 s each on 16 vCPUs (AMD EPYC, Intel Xeon).", "r²SCAN with spin–orbit coupling Fermi sheets at 295 K, for the sum over their triangles, in our DFT code, in which at least one calculation stopped for want of memory, 2 runs: 212 to 391 s each on 16 vCPUs (AMD EPYC, Intel Xeon).", "r²SCAN with spin–orbit coupling Fermi sheets at 295 K, for the sum over their triangles, in our DFT code, 2 runs (17 atoms): 111 to 805 s each on 32 vCPUs (AMD EPYC)."]}